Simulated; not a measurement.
{"formula": "YAl2", "space_group": "Fd-3m", "property": "relaxed structure and ground state", "method": {"name": "r²SCAN", "program": "ABINIT 10.8.3", "in_general": "The crystal is relaxed with density functional theory in ABINIT, a plane-wave PAW code, using r²SCAN, a meta-GGA functional, with spin. DFT starts from a learned potential's guess (PET-MAD or PET-OMat) where that lies near the starting structure, and from the starting structure too where the guess goes far. A few collinear magnetic orders are tried wherever a moment survives, and the relaxation keeps the starting symmetry unless such an order lowers it. All this is at 0 K, for perfectly ordered crystals, without zero-point energy, spin–orbit coupling, a Hubbard U or long-range dispersion forces. ABINIT's PAW files are the JTH set, which was made with PBE."}, "values": {"volume_Å3_per_atom": 20.21, "density_g_per_cm3": 3.91, "formation_energy_eV_per_atom": -0.59, "band_gap_eV": 0.0, "magnetic_order": "none"}, "structure": {"origin_choice": 2, "cell": {"a": 7.858}, "sites": [["Y", "8a", 0.125, 0.125, 0.125], ["Al", "16d", 0.5, 0.5, 0.5]], "relaxed_in": "r²SCAN", "starting_structure": "a calculated one from the Materials Project", "before_relaxation": {"space_group": "Fd-3m", "origin_choice": 2, "cell": {"a": 7.849}, "sites": [["Y", "8a", 0.125, 0.125, 0.125], ["Al", "16d", 0.5, 0.5, 0.5]]}}, "notes_on_the_results": {"notes": ["Relaxed YAl₂: space group Fd-3m, 6 atoms in the primitive cell, 20.21 Å³ per atom, 3.91 g/cm³", "Neighbours: Y has 12 Al at 3.26 Å and 4 Y at 3.40 Å. Al has 6 Al at 2.78 Å and 6 Y at 3.26 Å [icosahedron].", "Formation energy: −0.590 eV per atom, from hcp Y (space group P6_3/mmc, ferromagnetic in r²SCAN, unlike the real metal; the moments lower it by about 40 meV per atom) and fcc Al (space group Fm-3m).", "Magnetism: no moments. No lower state came from starting with parallel spins.", "Band gap (r²SCAN): none, so it is a metal. The density of states at the Fermi level, averaged over about 0.1 eV, is 0.57 per eV per atom."]}, "run_times": {"this_calculation": ["ABINIT, r²SCAN single point, 4 runs (6 atoms): from 28 s (6×6×6 k-mesh, light settings) to 2.6 min (6×6×6 k-mesh, spin-polarised, light settings) on 16 vCPUs, summing to 4.9 min.", "The learned potential PET-OMat, finite-difference Hessian to precondition DFT's relaxation (6 atoms): 10 s on 4 vCPUs (AMD EPYC).", "ABINIT, r²SCAN relaxation (6 atoms, 6×6×6 k-mesh, 3 steps): 95 s on 16 vCPUs (AMD EPYC).", "ABINIT, r²SCAN single point with band energies (6 atoms, 7×7×7 k-mesh, bands at 45 k-points): 63 s on 16 vCPUs (AMD EPYC).", "Together these used 2.0 vCPU-hours."]}}